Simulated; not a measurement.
{"formula": "CaNpZrO6", "space_group": "P-31c", "property": "refractive index and optical absorption", "method": {"name": "r²SCAN by independent particles, moved to HSE06's gap, without excitons, local fields, phonons or spin–orbit coupling", "program": "dft", "known_error": "We have no test on magnets, and in our tests on 54 other crystals with direct gaps over 1.2 eV, it missed the refractive index measured below the gap by 3% on average."}, "notes": ["In a magnet one shift for all transitions is crude, and those within an ion's own shell, which colour many such crystals, are missing. With Np, spin–orbit coupling could lower the edge by anything from almost nothing to about 1.2 eV, and no value from this spectrum is corrected for that. If p, d or f levels of Np form a band edge, spin–orbit coupling mixes them, which can brighten a weak or forbidden transition, though not one that parity forbids, and can shrink the spread between polarisations. r²SCAN misplaces the f levels of Np, so the transitions from or to them are unreliable.", "Spin–orbit coupling, which is left out, splits a partly filled f shell, and may change the gap and this spectrum markedly.", "The onsets share the error of HSE06's gap. We have no test on such magnets, and in our tests on four magnetic dioxides of actinides HSE06 missed the measured gap by 0.3 eV on average.", "The remaining notes are on the crystal's structure and ground state.", "A partly filled 5f shell has several states in r²SCAN, and a calculation can end in one that is up to 0.1 eV per atom above the lowest, with another gap and another ranking of the magnetic orders.", "The ground state's moments on neptunium are the spins alone, without the orbital moments that spin–orbit coupling brings. The real moments on neptunium, and their order, may be quite different, or they may vanish.", "r²SCAN puts the filled 5f levels of neptunium too high and the empty ones too low, so the real gap may be much wider than r²SCAN's, as it was by 1.5 to 2 eV in our tests of three dioxides.", "With spin–orbit coupling a gap in r²SCAN is usually too narrow, so it needn't be nearer the real one than the gap without.", "r²SCAN can choose the wrong magnetic order, or give one to a crystal that really has none."], "caution": "Some of these results are doubtful; see the notes after them.", "values": {"refractive_index_at_long_wavelengths": 2.01, "electronic_permittivity": 4.03, "refractive_index_at_589_nm": 2.06, "refractive_index_at_589_nm_by_polarisation": {"across c": 2.13, "along c": 1.9}, "birefringence_at_long_wavelengths": 0.214, "birefringence_at_589_nm": 0.234, "abbe_number": 30, "onset_of_direct_absorption_at_1_per_μm_eV": 3.96, "onset_above_band_gap_eV": 0.1, "onset_of_direct_absorption_at_10_per_μm_eV": 4.99, "direct_absorption_at_589_nm_per_μm": 0, "efficiency_of_an_ideal_solar_cell_0.5_μm_thick_by_direct_absorption_percent": 0.0}, "structure": {"cell": {"a": 5.596, "c": 9.612}, "sites": [["Ca", "2b", 0, 0, 0], ["Np", "2c", "1/3", "2/3", 0.25], ["Zr", "2d", "2/3", "1/3", 0.25], ["O", "12i", 0.0055, 0.364, 0.1392]], "relaxed_in": "r²SCAN", "starting_structure": "a calculated one from the Alexandria database"}, "ground_state": {"method": "r²SCAN", "program": "dft", "energy_above_hull_meV_per_atom": 85, "magnetic_order": "ferromagnetic", "kind_of_order_is_decided_in_this_method": false}, "notes_on_the_results": {"notes": ["Every transition is moved up by 1.82 eV, which makes the least direct gap 3.92 eV, as in HSE06. The band gap in HSE06 is 3.85 eV, and without phonons nothing is absorbed between the two.", "The transition across r²SCAN's least direct gap, at M, is forbidden or nearly so: its Kane energy 2|p|²/m is under 0.01 eV. No transition at that point up to 3.0 eV higher has a mean Kane energy of 1 eV.", "Some polarisation reaches 1 per μm at 3.93 eV, but from 4.45 to 4.85 eV none does, and only at 4.85 eV do they all. By axis, it is first reached at 4.85 eV across c and 3.93 eV along c. In between, the strongest absorption falls back to 0.00 per μm, at 4.24 eV.", "Up to 11 eV, the mean ε₂, smoothed by 0.1 eV, has 5 peaks, of which the lowest in energy and the most prominent are 3.3 at 5.9 eV, 3.7 at 6.5 eV, 5.6 at 8.2 eV and 3.3 at 9.3 eV.", "A weaker band lies below the main absorption, and the onset at 1 per μm may be either's.", "The remaining notes are on the crystal's structure and ground state.", "The magnetic order is undecided, since the lowest states are too close to rank with confidence."]}, "run_times": {"this_property": ["HSE06 single point with band energies, 2 runs (18 atoms, 48 k-points, bands at 3 k-points, spin-polarised): 1.7 to 3.1 min each on 16 vCPUs.", "PBEsol+U single point, 2 runs (18 atoms, 12 k-points, spin-polarised): 19 to 22 s each on 4 vCPUs (Intel Xeon).", "PBEsol+U search for the lowest filling of the orbitals (18 atoms, 12 k-points, spin-polarised, light settings): 3.2 min on 4 vCPUs (Intel Xeon).", "r²SCAN single point with independent-particle optics, 2 runs (18 atoms, 196 k-points, spin-polarised): 42 s (1 k-point for the optics, 71 empty bands) and 3.9 min (100 empty bands, k·p interpolation between the k-points) on 16 vCPUs.", "Together these used 2.8 vCPU-hours."]}}